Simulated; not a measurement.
{"formula": "Pt2CuAu6", "space_group": "C2/m", "property": "Mössbauer parameters", "of": {"nucleus": "197Au"}, "method": {"name": "r²SCAN", "program": "dft", "known_error": "Those of linear gold(I) were 11 to 38% too small, and those of square-planar gold(III) up to 1.9 mm/s off, most of all where the measured one is near zero."}, "notes": ["Spin–orbit coupling is left out, which can move the gradients at and beside Pt and Au. In our tests it moved some heavy elements' by next to nothing, and Bi's in Bi₂Se₃ by over half."], "values": {"sites": {"Au1": {"isomer_shift_mm_per_s": null, "quadrupole_splitting_mm_per_s": 0.59, "Vzz_1e21_V_per_m2": 5.45, "asymmetry": 0.39, "Vzz_axis": "along c (along its bonds to Au and Cu)"}, "Au2": {"isomer_shift_mm_per_s": null, "quadrupole_splitting_mm_per_s": -0.34, "Vzz_1e21_V_per_m2": -3.24, "asymmetry": 0.02, "Vzz_axis": "along c (along its bonds to Au and Pt)"}, "Au3": {"isomer_shift_mm_per_s": null, "quadrupole_splitting_mm_per_s": -0.54, "Vzz_1e21_V_per_m2": -4.95, "asymmetry": 0.38, "Vzz_axis": "at 14° to its shortest bond (to Au)"}}}, "structure": {"cell": {"a": 8.924, "b": 4.046, "c": 8.553, "beta": 107.45}, "sites": [["Pt", "4i", 0.3348, 0, 0.4466], ["Cu", "2a", 0, 0, 0], ["Au", "4i", 0.002, 0, 0.3312], ["Au", "4i", 0.3339, 0, 0.78], ["Au", "4i", 0.3348, 0, 0.1076]], "relaxed_in": "r²SCAN", "starting_structure": "a calculated one from the Alexandria database"}, "ground_state": {"method": "r²SCAN", "program": "dft", "energy_above_hull_meV_per_atom": 59, "magnetic_order": "none"}, "notes_on_the_results": {"notes": ["The parameters are for atoms at rest. Velocities are for the γ ray of 77.3 keV. The splitting has the sign of eQVzz, for the ground level's tabulated quadrupole moment Q of +547 mb (Stone, IAEA, INDC(NDS)-0833, 2021). A site's number counts its element's sites in the structure's order.", "At Au1 the isomer shift comes out as −0.32 mm/s.", "At Au2 the isomer shift comes out as −0.32 mm/s.", "At Au3 the isomer shift comes out as −0.17 mm/s.", "By Löwdin's projections in the DFT code, Au1's d orbitals hold 9.72 electrons, and dxy + dx²−y² − (dxz + dyz)/2 − dz² is −0.01, with z along the axis of Vzz; Au2's d orbitals hold 9.74 electrons, and dxy + dx²−y² − (dxz + dyz)/2 − dz² is +0.01, with z along the axis of Vzz; Au3's d orbitals hold 9.76 electrons, and dxy + dx²−y² − (dxz + dyz)/2 − dz² is +0.01, with z along the axis of Vzz. These counts move charge from anions to cations, so they compare only between sites with like neighbours, and to about 0.03 electron. A positive imbalance makes Vzz more positive, but uneven p orbitals, which aren't counted, often outweigh it.", "The isomer shift is against a source in Pt, from the density at the nucleus by a straight line that is fitted to the measured shifts of 12 sites. It misses those by nearly a fifth of their range, so the shift isn't given as a value."]}, "run_times": {"this_property": ["r²SCAN single point with electric field gradients (9 atoms, 2,800 k-points): 32 s on 16 vCPUs (Intel Xeon).", "r²SCAN single point with electric field gradients on a coarser k-mesh as a check (9 atoms, 1,296 k-points): 57 s on 4 vCPUs (Intel Xeon).", "r²SCAN single point (9 atoms, 576 k-points): 21 s on 16 vCPUs (Intel Xeon).", "Together these used 18 vCPU-minutes."]}}